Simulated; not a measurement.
{"series": "Dopants on 1.56% of the Te sites of 2H-MoTe₂ (4.1×10²⁰ cm⁻³)", "what_changes": "the dopant", "about": "These values are gathered from the members' own records, and the series may have further members that aren't given here. A pair of members is compared in the methods that have both. The methods disagree on it if two put it in opposite orders, each by more than any stated margin, and it's otherwise too close to tell if one is within that margin. Signs are counted likewise. A percentage is null where the mean size is within the margin. Agreement between methods doesn't show that they're right.", "quantities": [{"quantity": "free electrons for each dopant, with holes negative", "methods_and_checks": ["Plane-wave PAW calculations in VASP 6.6.1 (our patched build) of ordered supercells with the undoped lattice, on r²SCAN's structures (with rVV10 in a layered host), with no spin–orbit coupling. Our own script unfolds their bands onto the host's."], "members": [{"member": "N", "note": "In r²SCAN, TASK and LAK it has a moment. In r²SCAN and TASK its carriers are neither clearly free nor clearly bound. In r²SCAN, TASK and LAK a band edge isn't well defined.", "LAK": 0.0}, {"member": "P", "note": "In r²SCAN, TASK and LAK it has a moment. In r²SCAN and TASK its carriers are neither clearly free nor clearly bound. In r²SCAN, TASK and LAK a band edge isn't well defined.", "LAK": 0.0}, {"member": "As", "note": "In LAK it has a moment. ", "TASK": -1.0, "LAK": -1.0}, {"member": "Br", "note": "Another site or form lies close, and the other methods might prefer it. In TASK it has a moment. In TASK a band edge isn't well defined.", "TASK": 1.0, "LAK": 1.0}]}, {"quantity": "the gap between the cell's own filled and empty bands, at the undoped lattice, in eV", "methods_and_checks": ["Plane-wave PAW calculations in VASP 6.6.1 (our patched build) of ordered supercells with the undoped lattice, on r²SCAN's structures (with rVV10 in a layered host), with no spin–orbit coupling. Our own script unfolds their bands onto the host's. It's over the k-points that were run, and counts the dopant's own bands. It's negative where they overlap, and isn't given where the carriers are clearly free or a band is partly filled."], "members": [{"member": "N", "note": "In r²SCAN, TASK and LAK it has a moment. In r²SCAN and TASK its carriers are neither clearly free nor clearly bound. In r²SCAN, TASK and LAK a band edge isn't well defined.", "r²SCAN": 0.126, "TASK": 0.16, "LAK": 0.218}, {"member": "P", "note": "In r²SCAN, TASK and LAK it has a moment. In r²SCAN and TASK its carriers are neither clearly free nor clearly bound. In r²SCAN, TASK and LAK a band edge isn't well defined.", "r²SCAN": 0.189, "TASK": 0.195, "LAK": 0.215}, {"member": "As", "note": "In LAK it has a moment. "}, {"member": "Br", "note": "Another site or form lies close, and the other methods might prefer it. In TASK it has a moment. In TASK a band edge isn't well defined."}], "agreement": {"margin": 0.01, "all methods": {"on_each_member's_sign": {"agree": 2, "disagree": 0}, "on_each_pair's_order": {"agree": 0, "disagree": 0, "too_close_to_tell": 1}}, "TASK against r²SCAN": {"on_each_member's_sign": {"agree": 2, "disagree": 0}, "on_each_pair's_order": {"agree": 1, "disagree": 0}, "mean_difference": 0.02, "mean_absolute_difference_as_percent_of_the_mean_size": 12.7, "mean_absolute_difference_in_changes_between_members_as_percent_of_their_mean_size": 44.4}, "LAK against r²SCAN": {"on_each_member's_sign": {"agree": 2, "disagree": 0}, "on_each_pair's_order": {"agree": 0, "disagree": 0, "too_close_to_tell": 1}, "mean_difference": 0.059, "mean_absolute_difference_as_percent_of_the_mean_size": 37.5, "mean_absolute_difference_in_changes_between_members_as_percent_of_their_mean_size": 104.8}}}, {"quantity": "the change in the gap between the host's band edges, at the undoped lattice, in eV", "methods_and_checks": ["Plane-wave PAW calculations in VASP 6.6.1 (our patched build) of ordered supercells with the undoped lattice, on r²SCAN's structures (with rVV10 in a layered host), with no spin–orbit coupling. Our own script unfolds their bands onto the host's. None of these functionals has the carriers' dynamical screening, which narrows a real doped crystal's gap, and only the hybrid has part of their exchange. The gap's narrowing by carriers missed our check: for Si in β-Ga₂O₃ and Zn in GaAs, HSE06 gave only about 12% of that inferred from measurements, and the meta-GGAs about 5%. For 11 isovalent dopants in tetrahedral hosts and In₂O₃, HSE06's change of gap, with the lattice free, always had the measured sign, and a median error of 0.02 eV, or 18% (15 to 34% in the meta-GGAs). It missed our check on the differences between one host's dopants. The array's shape matters. For 147 dopants in two shapes of cell, scaled to one concentration, r²SCAN's change of gap differed by a median of 0.012 eV (28% of it), and for one in ten by over 0.04 eV, or more than its own size. The edges are the host's own, at Γ and at 0.58 of the way from Γ to K, and each is the mean of any states that the dopant splits, at one k-point of the cell. Its own states, a split-off one or another valley may lie further into the gap."], "members": [{"member": "N", "note": "In r²SCAN, TASK and LAK it has a moment. In r²SCAN and TASK its carriers are neither clearly free nor clearly bound. In r²SCAN, TASK and LAK a band edge isn't well defined."}, {"member": "P", "note": "In r²SCAN, TASK and LAK it has a moment. In r²SCAN and TASK its carriers are neither clearly free nor clearly bound. In r²SCAN, TASK and LAK a band edge isn't well defined."}, {"member": "As", "note": "In LAK it has a moment. ", "r²SCAN": -0.058, "TASK": -0.065, "LAK": -0.063}, {"member": "Br", "note": "Another site or form lies close, and the other methods might prefer it. In TASK it has a moment. In TASK a band edge isn't well defined.", "r²SCAN": -0.019, "LAK": -0.019}], "agreement": {"margin": 0.01, "all methods": {"on_each_member's_sign": {"agree": 2, "disagree": 0}, "on_each_pair's_order": {"agree": 1, "disagree": 0}}, "LAK against r²SCAN": {"on_each_member's_sign": {"agree": 2, "disagree": 0}, "on_each_pair's_order": {"agree": 1, "disagree": 0}, "mean_difference": -0.0025, "mean_absolute_difference_as_percent_of_the_mean_size": 6.5, "mean_absolute_difference_in_changes_between_members_as_percent_of_their_mean_size": 12.8}}}, {"quantity": "the lattice's mean linear strain over the dopants' density, in Å³", "methods_and_checks": ["r²SCAN+rVV10 in VASP 6.6.1 (our patched build): the stress of an ordered supercell, relaxed at the undoped lattice, over the host's stiffness. Against measured lattices, for 17 dopants in Si, Ge, diamond, GaAs, GaSb and two oxides, the median error in the strain over the dopants' density was 0.25 Å³, or 9%, with every sign right, which passed our check. In those oxides, Nb's in SrTiO₃ was 1% too large, and Sn's in In₂O₃ 37% too small. It has no layered host."], "members": [{"member": "N", "note": "In r²SCAN, TASK and LAK it has a moment. In r²SCAN and TASK its carriers are neither clearly free nor clearly bound. In r²SCAN, TASK and LAK a band edge isn't well defined.", "r²SCAN+rVV10": -4.06}, {"member": "P", "note": "In r²SCAN, TASK and LAK it has a moment. In r²SCAN and TASK its carriers are neither clearly free nor clearly bound. In r²SCAN, TASK and LAK a band edge isn't well defined.", "r²SCAN+rVV10": -3.5}]}, {"quantity": "the strain across c over the dopants' density, in Å³", "methods_and_checks": ["r²SCAN+rVV10 in VASP 6.6.1 (our patched build): the stress of an ordered supercell, relaxed at the undoped lattice, over the host's stiffness. Against measured lattices, for 17 dopants in Si, Ge, diamond, GaAs, GaSb and two oxides, the median error in the strain over the dopants' density was 0.25 Å³, or 9%, with every sign right, which passed our check. In those oxides, Nb's in SrTiO₃ was 1% too large, and Sn's in In₂O₃ 37% too small. It has no layered host."], "members": [{"member": "N", "note": "In r²SCAN, TASK and LAK it has a moment. In r²SCAN and TASK its carriers are neither clearly free nor clearly bound. In r²SCAN, TASK and LAK a band edge isn't well defined.", "r²SCAN+rVV10": -6.59}, {"member": "P", "note": "In r²SCAN, TASK and LAK it has a moment. In r²SCAN and TASK its carriers are neither clearly free nor clearly bound. In r²SCAN, TASK and LAK a band edge isn't well defined.", "r²SCAN+rVV10": -1.5}]}, {"quantity": "the strain along c over the dopants' density, in Å³", "methods_and_checks": ["r²SCAN+rVV10 in VASP 6.6.1 (our patched build): the stress of an ordered supercell, relaxed at the undoped lattice, over the host's stiffness. Against measured lattices, for 17 dopants in Si, Ge, diamond, GaAs, GaSb and two oxides, the median error in the strain over the dopants' density was 0.25 Å³, or 9%, with every sign right, which passed our check. In those oxides, Nb's in SrTiO₃ was 1% too large, and Sn's in In₂O₃ 37% too small. It has no layered host."], "members": [{"member": "N", "note": "In r²SCAN, TASK and LAK it has a moment. In r²SCAN and TASK its carriers are neither clearly free nor clearly bound. In r²SCAN, TASK and LAK a band edge isn't well defined.", "r²SCAN+rVV10": 1.02}, {"member": "P", "note": "In r²SCAN, TASK and LAK it has a moment. In r²SCAN and TASK its carriers are neither clearly free nor clearly bound. In r²SCAN, TASK and LAK a band edge isn't well defined.", "r²SCAN+rVV10": -7.51}]}]}